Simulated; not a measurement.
{"title": "Selective deposition: the packing of a layer of SiMe₃(NMe₂) [(dimethylamino)trimethylsilane] on amorphous WO₃ with 4.1 OH per nm² (a model of tungsten's native oxide)", "series": [{"series": "Selective deposition: a layer of SiMe₃(NMe₂) [(dimethylamino)trimethylsilane] on each surface", "what_changes": "the surface"}, {"series": "Selective deposition: a layer of each inhibitor on amorphous WO₃ with 4.1 OH per nm² (a model of tungsten's native oxide)", "what_changes": "the inhibitor"}], "layer": "a layer of SiC₃H₉ from SiMe₃(NMe₂), held by Si–O bonds, in place of some of the face's H", "equation": "SiMe₃(NMe₂) + H* → SiC₃H₉* + C₂H₇N", "notation": "A star marks what is bound to the surface.", "method": {"slab": "The slab is a free film of fixed area, which a learned potential quenched from the melt, gave three split water molecules on top, and annealed. r²SCAN+rVV10 then relaxed it, and found no lower form in three anneals of 2 ps from 700 K. Its lower part is held, and its back is bare. For this record DFT relaxed all but the 41 held atoms of the slab's 105 (W₂₄H₆O₇₅), in a periodic cell of 13.00 by 13.00 Å at 120° (1.46 nm²) that is 27.5 Å high.", "dft": "Plane-wave PAW DFT in our DFT code, with a cutoff of 540 eV (around which the plane waves fade out), the Γ point alone, Gaussian smearing of 0.01 eV and a dipole correction. Each gas is one molecule in a box, at the same cutoff. Structures were converged on r²SCAN+rVV10's own forces, nearly always to 0.04 eV/Å, and to 0.1 unless a doubt says otherwise, by our optimiser, in which a learned potential only chooses the next point. Each energy is then a single point with a search for lower electronic states, magnetic ones included. The values in HSE06-D3(BJ), optB88-vdW, rev-vdW-DF2 and ωB97M-V are such single points on r²SCAN+rVV10's structures, and not those methods' own minima or saddles. VASP 6.6.1 repeated r²SCAN+rVV10's single points, with its own PAW datasets and a cutoff of 600 eV.", "form": "Its form is the product of a first reaction on the clean face: exchange of its NMe₂ with the face's O–H. Our rule on r²SCAN+rVV10's rates picked it as the likeliest to last, of the forms that were calculated.", "search": "Molecules were added one at a time, from 404 starts in all, which the potential PET-MAD (PET-MAD-S 1.6, learned from r²SCAN without spin), with D3(BJ) added, relaxed and ranked. In that search each took the lowest site that was left, and the earlier ones kept theirs, though DFT may have preferred other sites at each coverage. The best were also annealed from 450 K with a second learned potential. At each listed coverage DFT took a few steps from the best few of each search, and relaxed the lowest. A lower packing may exist."}, "known_errors": ["This method's transition states missed our check against measurements: r²SCAN+rVV10 put 18 of 19, mostly of small molecules on silicon and metals, lower against the gas than experiments do, and was off by 0.38 eV on average (76% of their mean size, or 3.7 decades in a rate at 250 °C), and rev-vdW-DF2 by 0.30 eV (59%). A second check judged r²SCAN+rVV10's mean errors by pass marks that we fixed beforehand. Its measurements are mostly of small molecules, and its desorptions mostly of weakly bound ones, near 200 K. The 55 free-energy barriers to desorption from metals were 22% off, mostly too high, which passes, but is no better than guessing one value for all (rev-vdW-DF2 was 30% off, mostly too low, and misses). Without Au and Ag r²SCAN+rVV10's error is 32%, which would miss. The 31 on bare oxides and graphite were 18% off, which passes (rev-vdW-DF2 was 29% off, and misses). The 20 prefactors of desorption were 1.5 decades off, mostly too high, which only just passes, but is no better than guessing one value for all. The 16 free-energy barriers to a first reaction on metals were 26% off, mostly too low, which misses (rev-vdW-DF2 was 26% off, mostly too low, and misses). The 14 free-energy barriers to a layer's decomposition on metals were 51% off, mostly too high, which misses, and is no better than guessing one value for all (rev-vdW-DF2 was 50% off, and misses). The worst was four times too high, in a perfect layer that left its fragments no free site, and 3 more layers gave no value. The 10 chances that a precursor reacts at a collision were 4.2 decades off, too high in 8, which misses, and is no better than guessing one value for all (rev-vdW-DF2 was 4.0 decades off, too high in 8, and misses). About half of those references are our estimates from the dose that saturates a face, whereas the calculation is for its best site. The 12 chances that H₂ or CH₄ reacts at a collision with a metal were 1.6 decades off, too high in 12, which passes (rev-vdW-DF2 was 1.0 decades off, too high in 10, and passes). The 43 full layers' densities were 27% off, which misses. On metals the outcome was right for 42 of 43 molecules that react on heating, and 18 of 27 that leave whole, which misses. Another 5 of its slowest cases hadn't ended. No rate was checked for a precursor of Mo, Ru or Hf, on a native oxide, or for any precursor on a layer.", "Of 30 random early layers that were searched again, twice as hard and from another seed, 28 (nine on conductors) were compared in r²SCAN+rVV10, as the other two had since been given another form. The full layer's count changed in 10 (36%), by one molecule in seven and by two in three, so its density is rough. At the same coverage the mean energy of adding moved by 0.05 eV on average (4% of its mean size), either way. The first molecule's moved by over 0.1 eV in five, and by 0.69 eV (32%) at most.", "This is one patch of 1.5 nm² of one glass, whose sites differ from each other and from other patches'. All of its W is W(VI), where a real native oxide has lower oxides and the metal beneath it, which can take or give electrons.", "Every molecule takes one form, that of the first on the clean face, and counts only if it lies about as close to the face as that. Later reactions, such as further bonds to the face or cross-links, are left out, as are the barriers to adding each molecule. The cell holds a whole number of molecules, so the density comes in steps of 0.68 per nm². A real layer has disorder and gaps that so small a cell can't show.", "Energies are electronic ones, extrapolated to no smearing, with no zero-point, thermal or entropy terms and no spin–orbit coupling. They hold for this slab and coverage, and the slab's size wasn't varied for this case.", "These are calculated steps on ideal slabs, and no forecast of whether or where a film grows, even where the methods agree. A rule that we built on such steps called 22 of 50 published cases of selective deposition rightly (44%), where always saying “no selectivity” gets 25."], "doubts": ["Some of these results are doubtful; see the notes after them."], "coverages": {"about": "An energy of adding is the equation's, for each molecule that was added since the row before, and is negative where that is favourable. Heights are those of each molecule's top atom above the clean face's four highest heavy atoms. The hidden share and the widest opening (a circle's diameter) are of the molecules' van der Waals spheres, seen from straight above. The spacing is the mean distance to the nearest molecule's foot. Charges are Bader's, for each molecule's largest fragment. All but the energies are r²SCAN+rVV10's.", "in_order": [{"molecules": 0, "per_nm2": 0.0, "protons_on_the_face": {"O–H": 6}, "dipole_e_Å": 0.36, "levels_from_the_vacuum_eV": {"highest_filled": -8.19, "lowest_empty": -5.36}}, {"molecules": 1, "per_nm2": 0.7, "energy_of_adding_eV": {"r²SCAN+rVV10": -1.21, "rev-vdW-DF2": -1.14, "optB88-vdW": -1.29, "HSE06-D3(BJ)": -1.36, "ωB97M-V": -1.24, "r²SCAN+rVV10 in VASP": -1.2}, "bonds_to_the_face": {"Si–O": {"for_each_molecule": 1.0, "mean_Å": 1.69}}, "heights_Å": [3.4], "spacing_Å": 13.0, "hidden_share": 0.22, "widest_opening_Å": 8.3, "charge_e": 0.91, "protons_on_the_face": {"O–H": 5}, "dipole_e_Å": 0.7, "levels_from_the_vacuum_eV": {"highest_filled": -7.63, "lowest_empty": -4.95}}, {"molecules": 2, "per_nm2": 1.4, "bonds_to_the_face": {"Si–O": {"for_each_molecule": 1.0, "mean_Å": 1.69}}, "heights_Å": [2.8, 3.4], "spacing_Å": 5.3, "hidden_share": 0.42, "widest_opening_Å": 6.4, "charge_e": 0.9, "protons_on_the_face": {"O–H": 4}, "dipole_e_Å": 0.85, "levels_from_the_vacuum_eV": {"highest_filled": -7.29, "lowest_empty": -4.76}}, {"molecules": 3, "per_nm2": 2.0, "bonds_to_the_face": {"Si–O": {"for_each_molecule": 1.0, "mean_Å": 1.69}}, "heights_Å": [2.7, 3.1, 3.4], "spacing_Å": 5.5, "hidden_share": 0.64, "widest_opening_Å": 4.9, "charge_e": 0.9, "protons_on_the_face": {"O–H": 3}, "dipole_e_Å": 1.09, "levels_from_the_vacuum_eV": {"highest_filled": -7.06, "lowest_empty": -4.46}}, {"molecules": 4, "per_nm2": 2.7, "is": "the full layer", "bonds_to_the_face": {"Si–O": {"for_each_molecule": 1.0, "mean_Å": 1.69}}, "heights_Å": [2.8, 3.0, 3.4, 4.4], "spacing_Å": 5.2, "hidden_share": 0.82, "widest_opening_Å": 2.3, "charge_e": 0.89, "protons_on_the_face": {"O–H": 2}, "dipole_e_Å": 1.42, "levels_from_the_vacuum_eV": {"highest_filled": -6.74, "lowest_empty": -4.07}}, {"molecules": 5, "per_nm2": 3.4, "is": "one more than the full layer", "bonds_to_the_face": {"Si–O": {"for_each_molecule": 1.0, "mean_Å": 1.69}}, "heights_Å": [2.8, 3.3, 3.3, 3.3, 4.3], "spacing_Å": 4.4, "hidden_share": 0.91, "widest_opening_Å": 1.6, "charge_e": 0.89, "protons_on_the_face": {"O–H": 1}, "dipole_e_Å": 1.46, "levels_from_the_vacuum_eV": {"highest_filled": -6.43, "lowest_empty": -4.01}}]}, "full_layer": {"criterion": "By our own criterion the layer is full once further molecules would each gain over 1.0 eV less than the first, on average. That includes 0.1 eV, as its first molecule lies deeper than in the separate calculation on the clean face. The rest is, roughly and within bounds of our own, how much more weakly a molecule could bind and still be taken up and stay at 200 °C.", "molecules": 4, "per_nm2": 2.7, "count_by_each_method_among_the_listed_coverages": {"r²SCAN+rVV10": 4, "rev-vdW-DF2": 4, "optB88-vdW": 4, "HSE06-D3(BJ)": 4, "ωB97M-V": 4}}, "values": [{"quantity": "the energy of adding the first molecule", "eV": {"r²SCAN+rVV10": -1.21, "rev-vdW-DF2": -1.14, "optB88-vdW": -1.29, "HSE06-D3(BJ)": -1.36, "ωB97M-V": -1.24, "r²SCAN+rVV10 in VASP": -1.2}, "agreement": "The slab's 5 methods with dispersion agree on the sign, and span 0.22 eV, or 18% of r²SCAN+rVV10's value."}, {"quantity": "the mean energy of adding a molecule, up to the full layer", "eV": {"r²SCAN+rVV10": -0.96, "rev-vdW-DF2": -0.87, "optB88-vdW": -1.06, "HSE06-D3(BJ)": -1.06, "ωB97M-V": -0.99, "r²SCAN+rVV10 in VASP": -0.96}, "agreement": "The slab's 5 methods with dispersion agree on the sign, and span 0.19 eV, or 20% of r²SCAN+rVV10's value."}], "notes": ["HSE06-D3(BJ)'s values are less sure, since the program warned of the clean slab, the cell with 1 molecule, the cell with 2 molecules, the cell with 3 molecules, the cell with 4 molecules, the cell with 5 molecules and the layer with a hole (dispersion reference change)."], "structure": {"about": "The full layer as r²SCAN+rVV10 relaxed it, in Å, without the hydrogens on carbon. The vacuum lies along +z.", "cell_in_the_plane": [[13.0, 0.0], [-6.5, 11.26]], "molecules": ["Si 10.30 4.80 17.95; C 12.09 4.42 18.29; C 9.18 4.25 19.33; C 10.00 6.57 17.53", "Si 6.71 0.93 17.57; C 8.36 0.36 18.21; C 5.59 -0.46 17.09; C 5.85 2.08 18.76", "Si 2.44 6.93 17.88; C 3.72 8.17 18.41; C 2.71 5.32 18.78; C 0.71 7.56 18.13", "Si 12.69 0.43 18.91; C 11.66 1.19 20.26; C 14.29 1.33 18.63; C 13.03 -1.36 19.29"], "atoms_of_the_face_that_they_are_bonded_to": "O 2.75 6.61 16.26; O 11.75 0.56 17.49; O 9.94 3.86 16.61; O 7.01 1.86 16.21"}, "notes_on_the_results": {"doubts": ["Its first molecule's energy is -1.21 eV in r²SCAN+rVV10, where the separate calculation of its reactions on the clean face gave -0.72, at another site or in another pose or cell.", "D3's coefficients for W switch near these structures, by a step of about 0.13 eV for each such atom, so HSE06-D3(BJ)'s values are less sure."]}, "run_times": ["search for a layer's packing with the learned potential PET-MAD and D3(BJ), 5 runs (118 to 170 atoms): 422 to 707 s each on 32 vCPUs (AMD EPYC).", "r²SCAN+rVV10 relaxation in our DFT code, with the learned potential PET-MAD choosing the steps, 5 runs (105 to 165 atoms): 29 to 434 s each on 16 vCPUs (AMD EPYC).", "r²SCAN+rVV10 single point in our DFT code, with a search for lower electronic states, 8 runs (105 to 165 atoms): 93 to 182 s each on 16 vCPUs (AMD EPYC).", "anneals by molecular dynamics, and relaxations with a learned potential, and not DFT, 5 runs (117 to 165 atoms): 39 to 116 s each on one shared H100.", "r²SCAN+rVV10 start of a relaxation in our DFT code, with the learned potential PET-MAD choosing the steps, 25 runs (117 to 165 atoms): 77 to 214 s each on 16 vCPUs (AMD EPYC).", "r²SCAN+rVV10 relaxation of a molecule in our DFT code, with the learned potential PET-MAD choosing the steps, 2 runs (10 to 22 atoms): 35 to 44 s each on 8 vCPUs (AMD EPYC).", "r²SCAN+rVV10 single point of a molecule in our DFT code, with a search for lower electronic states, 2 runs (10 to 22 atoms): 42 to 49 s each on 8 vCPUs (AMD EPYC).", "search for a layer's weakest molecule with the learned potential PET-MAD and D3(BJ) (157 atoms): 75 s on 16 vCPUs (Intel Xeon).", "rev-vdW-DF2 single point in our DFT code, with a search for lower electronic states, 7 runs (105 to 165 atoms): 50 to 83 s each on 16 vCPUs (AMD EPYC).", "optB88-vdW single point in our DFT code, with a search for lower electronic states, 7 runs (105 to 165 atoms): 45 to 82 s each on 16 vCPUs (AMD EPYC).", "HSE06-D3(BJ) single point in our DFT code, with a search for lower electronic states, 2 runs (105 to 141 atoms): 17 to 20 s each on one H100.", "ωB97M-V single point in our DFT code, with a search for lower electronic states, 2 runs (105 to 129 atoms): 47 to 66 s each on one H100.", "HSE06-D3(BJ) single point in our DFT code, with a search for lower electronic states, 5 runs (117 to 165 atoms): 18 to 33 s each on one H200.", "ωB97M-V single point in our DFT code, with a search for lower electronic states, 5 runs (117 to 165 atoms): 43 to 56 s each on one H200.", "rev-vdW-DF2 single point of a molecule in our DFT code, with a search for lower electronic states, 2 runs (10 to 22 atoms): 26 to 33 s each on 8 vCPUs (AMD EPYC).", "optB88-vdW single point of a molecule in our DFT code, with a search for lower electronic states, 2 runs (10 to 22 atoms): 25 to 29 s each on 8 vCPUs (AMD EPYC).", "HSE06-D3(BJ) single point of a molecule in our DFT code, with a search for lower electronic states (22 atoms): 11 s on one H200.", "ωB97M-V single point of a molecule in our DFT code, with a search for lower electronic states (22 atoms): 22 s on one H200.", "HSE06-D3(BJ) single point of a molecule in our DFT code, with a search for lower electronic states (10 atoms): 35 s on 8 vCPUs (AMD EPYC).", "ωB97M-V single point of a molecule in our DFT code, with a search for lower electronic states (10 atoms): 89 s on 8 vCPUs (AMD EPYC)."]}